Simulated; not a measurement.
{"fragment": "OH", "formula": "HO", "covered_by": "(EtCp)*, 3 in the cell, or 1.9 a nm²", "abbreviations": {"EtCp": "ethylcyclopentadienyl, C7H9"}, "face": "Ir(111)", "about": "Part of a network of reactions for the thermal atomic layer deposition of Ir on itself. The slab was cut from the crystal at rev-vdW-DF2's lattice (a = 3.859 Å), and is 11.1 Å thick, with its lowest 67% of atoms held. In rev-vdW-DF2's tests of this slab with Cl, CO and an adatom, a finer k-mesh than the energies' moved an energy of adsorption by up to 0.02 eV (1.0%), a wider cell (where the site was the same) by 0.05 eV (2.3%), and more held layers by 0.06 eV (2.9%), where the percentages are of those energies' mean size.", "method": "Plane-wave PAW DFT in our DFT code. rev-vdW-DF2 made the structures and vibrations, from starts that learned potentials proposed, and r²SCAN+rVV10, optB88-vdW and RPBE are single points on those structures. optB88-vdW is close kin to rev-vdW-DF2, so their agreement shows little. RPBE has no dispersion, so it binds large fragments too weakly, to the slab and to each other. A star marks what is adsorbed. Energies are electronic, with no zero-point energy unless they say so. PET-MAD ran with D3 dispersion. The slab is Ir150, with its lowest 100 atoms held, in a cell of 1.61 nm² by 30 Å, with a dipole correction. Its k-mesh is 2×2 shifted for structures and 3×3 shifted for energies, which are extrapolated from a Gaussian smearing of 0.2 eV. Each energy had a search for lower electronic states. rev-vdW-DF2's also tested for a magnet, and the other methods have spin only where it found one. In a bond or a structure the slab's atoms are marked (s) and the layer's (l), and z is from the slab's highest atom under the layer alone. Atoms count as bonded within 1.22 times the sum of their covalent radii plus 0.1 Å, and hollows of different stacking aren't told apart. Wavenumbers are with the slab held still, so by the reduced mass the stretch of a bond to one of its atoms is too low, by up to about half where that atom is much the lighter. The layer is held still too, so the stretch of a heavy atom's bond to one of its light atoms can be several times too low. The layer's copies are spectators, and whatever the equation names is added to them. Every structure has that same count, which stay whole on the slab but are arranged anew, and its energy is taken against the layer alone, as its own search arranged it, which needn't be the lowest way. What is added can squeeze the spectators into the rest of a small cell, which can cost more than on a wide face at this coverage. Only a metal atom that is added, bare or in a complex, may bond to spectators, and not if one of its ligands is their like. Any other bond to one counts as another species, and so as another step. Whether such a layer would form, or last at a process's temperature, isn't tested here.", "the_layer_alone_in_rev-vdW-DF2": {"copies_by_their_bonds": {"C to 1 Ir (×5)": 3}}, "known_errors": ["Against 9 binding energies of H, O and small molecules on Ru, Rh and Ir, derived from measurements, the mean absolute error was 0.33 eV (29% of the mean size) in rev-vdW-DF2, 0.49 (43%) in r²SCAN+rVV10, 0.33 (29%) in optB88-vdW and 0.29 (25%) in RPBE. In rev-vdW-DF2, all of them were too strong. RPBE's error is mostly that of NH₃ and two alkanes, which it binds too weakly or not at all. In rev-vdW-DF2, 7 differences between them of over 0.2 eV (0.61 on average) were 25% off, and 100% had the right sign. So rev-vdW-DF2 missed our pass mark (0.2 eV and 25%, with differences under 50% off and 85% right in sign). Trends between faces are barely tested. No measured case had a halogen, a precursor or a large ligand, or was on Mo or a compound.", "That check is of clean faces. Among spectators only two values were checked, water's binding among O on Ru and CO's barrier to burning among O on Rh (with 0.44 of a layer, against the measured 0.5), and the mean absolute error was 0.18 eV (20% of the mean size) in rev-vdW-DF2, 0.33 (37%) in r²SCAN+rVV10, 0.18 (21%) in optB88-vdW and 0.27 (30%) in RPBE. These are too few for a pass.", "A lower arrangement may exist. A fragment that is no step's reactant has seldom had such a start.", "Of 161 random states and tops on covered faces, a search twice as long from another seed found one lower by over 0.1 eV for 29 (18%), by 1.12 eV at most, and only a higher one for 25. It found one for 1 of the 2 that had none.", "In 14 random cases with no spin in the narrower cells, VASP's r²SCAN+rVV10 gave the saddles' heights over their two ends within 0.008 eV of this program's on average (1.0% of their mean size), and 0.04 eV at worst."], "search": "The learned potential PET-MAD relaxed 56 starts, and then 48 changes to the lowest. Some were set aside, as it bonded to a spectator (4 starts). Another learned potential relaxed the lowest again. DFT relaxed 4 of the proposed structures.", "reaction": "H2O(g) → OH* + 0.5 H2(g)", "its_energy_eV": {"covered": {"rev-vdW-DF2": 0.15, "r²SCAN+rVV10": 0.06, "optB88-vdW": 0.08, "RPBE": 0.77, "range": "0.71 eV, 268% of their mean size (0.09 eV without RPBE)", "signs": "agree"}, "clean": {"rev-vdW-DF2": 0.2, "r²SCAN+rVV10": 0.1, "optB88-vdW": 0.18, "RPBE": 0.67}}, "rise_from_the_clean_face_eV": {"rev-vdW-DF2": -0.05, "r²SCAN+rVV10": -0.04, "optB88-vdW": -0.1, "RPBE": 0.1, "range": "0.20 eV, of values near zero (0.06 eV without RPBE)", "signs": "differ, but only by RPBE's"}, "in_rev-vdW-DF2": {"bonded": "O to 1 Ir", "bonded_on_the_clean_face": "O to 2 Ir", "bonds_to_the_slab_Å": {"O1–Ir(s)": [2.02]}, "own_bonds_Å": {"O1–H2": 0.98}, "bader_charge_e": -0.47, "bader_charges_e": {"O1": -0.98, "H2": 0.51}, "work_function_eV": {"the_layer_alone": 3.85, "with_it": 3.9}, "wavenumbers_cm-1": "115 130 195 466 865 3617", "to_the_nearest_spectators_Å": ["O1–H(l) 2.32", "H2–H(l) 2.60", "H2–H(l) 2.72"], "structure_Å": "O1 0.00 0.00 1.86; H2 -0.93 0.11 2.13; Ir(s) -0.01 0.06 -0.16; H(l) 1.87 1.32 2.25; H(l) -1.39 2.67 2.23; H(l) -3.04 -1.58 2.41"}, "notes": ["Some of the clean face's values are from a cell of another width."], "run_times": ["a search for a fragment's layers with the learned potential PET-MAD (262 atoms): 4,219 s on 16 vCPUs (AMD EPYC).", "anneals by molecular dynamics, and relaxations with a learned potential, and not DFT (198 atoms): 129 s on one shared H100.", "relaxations with a learned potential, and not DFT, 2 runs (198 to 200 atoms): 2 s each on one shared H100.", "rev-vdW-DF2 relaxation of a slab in our DFT code, 9 runs (198 to 200 atoms): 288 to 998 s each on 16 vCPUs (AMD EPYC).", "a run of our DFT code that needed more memory, 3 runs (198 to 200 atoms): 354 to 378 s each on 16 vCPUs (AMD EPYC).", "rev-vdW-DF2 single point on a slab in our DFT code, with a search for lower electronic states, 3 runs (198 to 200 atoms): 757 to 1,243 s each on 32 vCPUs (AMD EPYC).", "a search for a fragment's poses with the learned potential PET-MAD (152 atoms): 222 s on 16 vCPUs (AMD EPYC).", "a search for a fragment's poses among spectators with the learned potential PET-MAD (200 atoms): 499 s on 16 vCPUs (AMD EPYC).", "r²SCAN+rVV10 single point on a slab in our DFT code, with a search for lower electronic states, 2 runs (198 to 200 atoms): 1,085 to 1,107 s each on 16 vCPUs (AMD EPYC).", "optB88-vdW single point on a slab in our DFT code, with a search for lower electronic states, 2 runs (198 to 200 atoms): 340 to 393 s each on 16 vCPUs (AMD EPYC).", "RPBE single point on a slab in our DFT code, with a search for lower electronic states, 2 runs (198 to 200 atoms): 311 to 362 s each on 16 vCPUs (AMD EPYC).", "rev-vdW-DF2 single point on a slab in our DFT code, with a search for lower electronic states (198 atoms): 130 s on 16 vCPUs (AMD EPYC).", "rev-vdW-DF2 force constants of an adsorbate by finite differences in our DFT code (200 atoms): 1,286 s on 16 vCPUs (AMD EPYC)."]}